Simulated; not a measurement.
{"material": "amorphous SiO₂/largely crystalline HfO₂ with an oxide layer of 50% Ba and 50% V", "family": "dipole layers between amorphous silica and largely crystalline hafnia", "design": {"dopant": "Ba", "codopant": "V", "share": 50}, "added_cations_1e14_per_cm2": {"Ba": 3.63, "V": 3.63}, "method": "Learned potentials made this structure. NEP89 quenched the two films, and PET-MAD relaxed them, and then, with every mass set to 25 u, melted the middle of the stack at 5000 K, held it at 3200 K for 4.5 ps, cooled it to 1400 K in 9 ps and then to 100 K, and relaxed it. r²SCAN at 500 eV (PAW, Γ point, dipole correction) then relaxed it for up to 12 steps, towards 0.12 eV/Å. Atoms tagged 0 stayed where the potentials put them, and those tagged 2 moved as one body. The undoped stacks' and crystalline oxides' values were calculated beforehand in the DFT code, with the same PAW files. A threshold shift is the vacuum step of a blank, which is the same stack with a layer of HfO₂, less this stack's.", "check_against_measurements": "This method missed its check: for six elements, differences between mean shifts were 0.32 V off, where 0.25 was allowed and predicting no change gives 0.44. That supports a large change's direction, and not its size. The other quantities are unchecked. No measured shift was compared for Ba. No measured shift was compared for V.", "limits": "There is no silicon channel, gate metal or fixed charge, and the layer was put at the interface by hand. The potentials have no explicit long-range electrostatics. PET-MAD's energies favour large dipoles more than r²SCAN's do, so it probably exaggerates differences between layers. The slab's free faces can set its gap. The melt's height is fixed by an assumed volume for each oxide, which the added thickness mostly repeats.", "note": "This is one small glass. Its step scatters from glass to glass by 0.6 to 1.2 V, depending on the layer, so only the mean of many is a prediction. A state's shares are as the DFT code divides it among the atoms, and another division would give other shares.", "zero_of_the_shifts": "The blank only adds HfO₂ to HfO₂, which should shift nothing, yet its vacuum step lies 0.26 ± 0.05 V from that of the stack with no layer, for an unknown cause. So the zero of these shifts is unsure by about that much, and those from the blank were mostly more negative than the measured ones.", "threshold_shift_of_all_cells_V": {"mean": -0.621, "standard_error": 0.083, "cells": 127, "mean_from_the_stack_with_no_layer": -0.362}, "r2SCAN": {"vacuum_step_hafnia_less_silica_eV": -0.161, "slab_gap_eV": 2.236, "highest_filled_state_shares": {"O": 0.94, "Si": 0.0, "Hf": 0.05, "Ba": 0.01, "V": 0.0}, "lowest_empty_state_shares": {"O": 0.28, "Si": 0.01, "Hf": 0.0, "Ba": 0.01, "V": 0.7}, "threshold_shift_V": -0.293, "largest_force_left_eV_per_angstrom": 1.699, "dopants": {"Ba": {"effective_coordination_number": 5.7, "oxygen_bond_angstrom": 2.667, "share_of_its_oxygens_on_Si": 0.3, "share_of_its_oxygens_on_Hf": 0.5}, "V": {"effective_coordination_number": 3.39, "oxygen_bond_angstrom": 1.701, "share_of_its_oxygens_on_Si": 0.29, "share_of_its_oxygens_on_Hf": 0.21}}, "Si_O_Si_bridges": 44, "oxygens_on_one_Si": 8, "O_O_bonds": 0}, "structure_from_the_learned_potentials": {"cell_angstrom": [10.5, 10.5, 30.0], "elements": "O O Si Si Si O O O Si O O Si O O Si O Si O Si Si O O O O O Si O Si O O O O Si O Si Si O O Si O O O O Si O O O O O O Si O O Si O O O O O O Si O Si O Si Si O O O Si Si O O O O O O O Hf O O Hf O Hf O Hf Hf O Hf O Hf Hf O O Hf O O O Hf O O O O O O Hf O O Hf O O Hf O O Hf O Hf O Hf O Hf Hf Hf O Hf O Hf O O O Hf O O O O O O O O O Hf O O Hf O O O O O O Ba V O Ba Ba O O Ba O V V O V O O O", "tags": "1110001110011001101110100001111000000010001001111010111100111110101110002211112111212211122112112221222112211121111121111221221112121211221111121111111111111111111111", "positions_angstrom": [[6.113, 1.061, 10.921], [9.552, 0.801, 10.706], [0.587, 6.436, 10.859], [5.177, 0.056, 6.894], [10.236, 8.836, 7.28], [8.065, 0.122, 8.593], [4.354, 7.289, 12.532], [1.693, 10.301, 10.476], [3.213, 9.213, 16.227], [1.141, 4.42, 7.673], [4.697, 5.555, 5.713], [0.616, 3.355, 11.13], [7.425, 5.167, 10.741], [2.021, 5.082, 5.308], [1.091, 3.98, 6.107], [1.981, 6.58, 13.666], [3.148, 7.739, 13.513], [6.965, 6.523, 6.856], [9.098, 10.085, 9.716], [4.822, 4.865, 9.545], [0.992, 6.31, 9.325], [5.476, 10.496, 8.457], [7.969, 7.037, 9.144], [4.266, 1.364, 6.494], [8.49, 2.088, 6.864], [3.159, 6.142, 5.839], [2.283, 10.496, 5.523], [5.132, 0.1, 10.032], [9.688, 3.706, 10.421], [1.622, 2.532, 10.168], [4.977, 6.386, 10.126], [9.384, 10.019, 6.484], [2.674, 8.983, 6.037], [4.204, 9.258, 6.614], [2.622, 1.268, 6.507], [8.585, 3.684, 6.52], [8.774, 4.814, 7.7], [2.877, 6.382, 7.426], [2.276, 1.107, 9.687], [6.706, 0.15, 6.287], [2.934, 7.616, 5.155], [1.292, 8.655, 6.868], [8.913, 0.952, 13.536], [8.154, 0.487, 7.015], [1.854, 2.555, 5.928], [8.48, 9.029, 10.752], [3.195, 4.714, 9.371], [2.36, 8.374, 17.343], [5.269, 3.642, 10.534], [9.471, 7.399, 7.087], [5.868, 2.542, 11.587], [7.084, 4.106, 5.929], [6.837, 7.432, 11.626], [9.914, 0.92, 12.319], [3.592, 8.084, 15.051], [5.001, 9.077, 10.626], [10.009, 3.853, 5.674], [5.543, 4.683, 8.077], [2.682, 9.171, 12.861], [1.249, 7.816, 11.339], [8.154, 7.447, 10.684], [5.983, 3.413, 15.856], [1.506, 9.36, 11.779], [2.164, 1.002, 8.066], [5.271, 7.556, 11.223], [2.068, 5.464, 8.489], [0.317, 2.35, 12.384], [3.809, 1.041, 10.128], [7.424, 2.946, 12.044], [8.352, 6.4, 7.719], [6.032, 5.204, 6.603], [10.206, 9.215, 8.86], [9.432, 3.254, 23.2], [1.927, 10.115, 22.582], [7.351, 6.979, 16.145], [5.073, 1.711, 18.068], [7.645, 0.56, 16.899], [4.797, 7.202, 19.603], [3.369, 8.515, 23.03], [5.633, 5.099, 13.769], [7.692, 4.418, 21.188], [8.837, 9.061, 19.469], [10.011, 8.599, 24.845], [5.894, 3.52, 21.824], [1.957, 1.52, 24.507], [3.138, 1.478, 22.844], [6.224, 10.342, 18.07], [5.002, 5.548, 21.756], [5.805, 3.703, 17.848], [4.186, 3.297, 22.996], [8.744, 1.336, 22.996], [0.778, 0.044, 20.845], [2.812, 8.238, 21.092], [6.868, 4.671, 23.741], [5.978, 10.344, 21.888], [2.404, 2.999, 19.078], [9.823, 6.949, 22.959], [7.27, 7.662, 24.772], [5.994, 6.535, 23.82], [2.205, 6.638, 19.182], [9.938, 10.09, 22.705], [1.562, 3.471, 22.707], [2.038, 8.566, 24.66], [7.002, 1.852, 22.163], [8.623, 6.889, 19.836], [0.684, 6.841, 24.42], [1.781, 6.73, 22.722], [2.178, 1.635, 21.11], [6.667, 7.13, 20.472], [2.444, 4.949, 21.023], [1.95, 4.946, 24.73], [3.737, 1.514, 19.614], [10.086, 3.195, 19.149], [10.172, 1.675, 21.361], [8.99, 1.574, 18.217], [4.524, 9.493, 17.204], [8.777, 5.158, 22.961], [0.113, 8.571, 20.541], [1.002, 3.312, 20.604], [7.648, 0.362, 19.457], [1.055, 6.819, 20.81], [3.081, 5.091, 23.021], [0.569, 3.303, 24.401], [9.186, 5.58, 17.565], [8.44, 8.458, 23.367], [9.953, 1.338, 24.688], [3.394, 8.646, 19.137], [10.328, 5.115, 20.917], [10.161, 0.124, 19.102], [7.437, 10.252, 23.364], [3.938, 5.397, 19.722], [9.974, 5.129, 24.741], [0.568, 4.53, 14.935], [5.454, 8.306, 22.583], [7.48, 6.755, 22.384], [2.416, 10.442, 19.359], [3.999, 6.682, 24.082], [4.365, 10.439, 23.268], [10.062, 1.715, 16.573], [6.798, 5.596, 18.75], [8.713, 4.744, 19.408], [6.96, 8.393, 18.633], [4.751, 1.54, 21.344], [0.745, 10.188, 24.294], [5.063, 2.53, 12.996], [9.512, 6.635, 11.18], [4.161, 4.896, 17.799], [1.045, 4.967, 11.595], [10.097, 6.919, 14.638], [2.382, 10.444, 15.682], [8.492, 3.057, 14.953], [4.989, 3.77, 14.371], [9.241, 4.869, 13.049], [9.879, 9.754, 15.432], [2.032, 2.277, 16.398], [0.314, 10.061, 12.626], [7.563, 8.931, 21.175], [2.13, 5.973, 16.557], [5.093, 3.638, 19.923], [0.284, 5.711, 13.82], [8.443, 4.277, 11.565], [7.702, 3.188, 18.328], [8.061, 6.942, 17.562], [4.982, 9.989, 19.883], [3.435, 4.027, 14.948], [9.25, 8.304, 17.59]]}, "structure_after_r2SCAN": {"cell_angstrom": [10.5, 10.5, 30.0], "elements": "O O Si Si Si O O O Si O O Si O O Si O Si O Si Si O O O O O Si O Si O O O O Si O Si Si O O Si O O O O Si O O O O O O Si O O Si O O O O O O Si O Si O Si Si O O O Si Si O O O O O O O Hf O O Hf O Hf O Hf Hf O Hf O Hf Hf O O Hf O O O Hf O O O O O O Hf O O Hf O O Hf O O Hf O Hf O Hf O Hf Hf Hf O Hf O Hf O O O Hf O O O O O O O O O Hf O O Hf O O O O O O Ba V O Ba Ba O O Ba O V V O V O O O", "tags": "1110001110011001101110100001111000000010001001111010111100111110101110002211112111212211122112112221222112211121111121111221221112121211221111121111111111111111111111", "positions_angstrom": [[6.192, 1.033, 10.808], [9.569, 0.783, 10.685], [0.6, 6.435, 10.857], [5.177, 0.056, 6.894], [10.236, 8.836, 7.28], [8.065, 0.122, 8.593], [4.324, 7.204, 12.389], [1.712, 10.307, 10.475], [3.336, 8.712, 16.285], [1.141, 4.42, 7.673], [4.697, 5.555, 5.713], [0.63, 3.334, 11.13], [7.493, 5.213, 10.824], [2.021, 5.082, 5.308], [1.091, 3.98, 6.107], [2.018, 6.523, 13.566], [3.166, 7.69, 13.398], [6.965, 6.523, 6.856], [9.091, 10.068, 9.718], [4.828, 4.861, 9.529], [0.979, 6.297, 9.317], [5.476, 10.496, 8.457], [7.991, 7.016, 9.152], [4.266, 1.364, 6.494], [8.49, 2.088, 6.864], [3.159, 6.142, 5.839], [2.283, 10.496, 5.523], [5.139, 0.086, 10.017], [9.693, 3.658, 10.432], [1.643, 2.54, 10.148], [5.057, 6.387, 10.042], [9.384, 10.019, 6.484], [2.674, 8.983, 6.037], [4.204, 9.258, 6.614], [2.622, 1.268, 6.507], [8.585, 3.684, 6.52], [8.774, 4.814, 7.7], [2.877, 6.382, 7.426], [2.291, 1.11, 9.689], [6.706, 0.15, 6.287], [2.934, 7.616, 5.155], [1.292, 8.655, 6.868], [8.855, 0.972, 13.446], [8.154, 0.487, 7.015], [1.854, 2.555, 5.928], [8.486, 8.994, 10.744], [3.197, 4.735, 9.385], [2.4, 7.689, 17.158], [5.297, 3.636, 10.495], [9.471, 7.399, 7.087], [5.884, 2.484, 11.492], [7.084, 4.106, 5.929], [6.837, 7.445, 11.638], [9.923, 0.913, 12.3], [3.767, 7.895, 14.884], [5.005, 9.066, 10.595], [10.009, 3.853, 5.674], [5.543, 4.683, 8.077], [2.696, 9.152, 12.838], [1.271, 7.823, 11.295], [8.167, 7.396, 10.702], [5.984, 2.639, 15.76], [1.507, 9.358, 11.771], [2.164, 1.002, 8.066], [5.293, 7.545, 11.155], [2.068, 5.464, 8.489], [0.37, 2.304, 12.366], [3.828, 1.04, 10.133], [7.379, 2.928, 12.043], [8.352, 6.4, 7.719], [6.032, 5.204, 6.603], [10.206, 9.215, 8.86], [9.509, 2.346, 23.098], [2.003, 9.206, 22.48], [7.234, 6.06, 16.06], [5.157, 0.776, 18.05], [7.603, -0.367, 16.889], [4.848, 6.31, 19.486], [3.446, 7.607, 22.928], [4.992, 4.761, 14.296], [7.784, 3.48, 21.083], [8.928, 8.127, 19.361], [10.087, 7.69, 24.743], [5.978, 2.616, 21.741], [2.034, 0.612, 24.405], [3.214, 0.57, 22.742], [6.258, 9.427, 18.134], [5.09, 4.66, 21.635], [5.831, 2.72, 17.818], [4.263, 2.388, 22.894], [8.82, 0.427, 22.894], [0.832, -0.86, 20.745], [2.881, 7.295, 20.998], [6.944, 3.762, 23.639], [6.055, 9.435, 21.81], [2.495, 2.138, 19.07], [9.9, 6.04, 22.857], [7.346, 6.753, 24.67], [6.071, 5.626, 23.718], [2.319, 5.788, 19.0], [10.014, 9.181, 22.603], [1.638, 2.562, 22.605], [2.114, 7.658, 24.558], [7.061, 0.951, 22.096], [8.699, 5.979, 19.7], [0.76, 5.933, 24.318], [1.857, 5.822, 22.62], [2.226, 0.735, 21.03], [6.706, 6.219, 20.383], [2.51, 4.087, 20.911], [2.026, 4.037, 24.628], [3.778, 0.598, 19.561], [10.171, 2.304, 19.007], [10.228, 0.781, 21.241], [8.991, 0.686, 18.157], [4.65, 8.508, 17.275], [8.853, 4.25, 22.859], [0.202, 7.656, 20.411], [1.05, 2.423, 20.527], [7.73, -0.534, 19.444], [1.189, 5.922, 20.675], [3.157, 4.183, 22.919], [0.646, 2.395, 24.299], [9.066, 4.649, 17.396], [8.516, 7.55, 23.265], [10.029, 0.43, 24.586], [3.422, 7.723, 19.018], [10.406, 4.227, 20.789], [10.222, -0.763, 18.985], [7.513, 9.343, 23.262], [4.008, 4.501, 19.609], [10.05, 4.22, 24.639], [0.63, 4.652, 15.017], [5.53, 7.398, 22.481], [7.551, 5.839, 22.278], [2.484, 9.519, 19.327], [4.075, 5.773, 23.98], [4.441, 9.531, 23.166], [9.846, 0.982, 16.416], [6.806, 4.693, 18.749], [8.771, 3.874, 19.321], [7.001, 7.472, 18.59], [4.819, 0.634, 21.259], [0.821, 9.28, 24.192], [4.999, 2.315, 12.816], [9.542, 6.637, 11.222], [4.256, 3.953, 17.701], [1.049, 4.955, 11.584], [10.009, 6.923, 14.335], [2.855, 10.17, 16.021], [8.626, 3.046, 15.195], [4.833, 3.112, 14.449], [9.294, 4.707, 13.054], [9.092, 9.335, 15.044], [1.738, 1.709, 16.633], [0.3, 10.038, 12.609], [7.66, 8.005, 21.082], [3.125, 5.423, 15.957], [5.145, 2.72, 19.849], [0.336, 5.674, 13.773], [8.458, 4.208, 11.599], [7.753, 2.32, 18.229], [8.018, 6.078, 17.46], [5.032, 9.062, 19.874], [3.256, 2.923, 14.962], [9.168, 7.432, 17.422]]}, "run_times": ["melt and quench of 2 cells with the learned potential PET-MAD, 64 runs (166 atoms): 2,913 to 5,235 s each on 4 vCPUs (AMD EPYC, Intel Xeon).", "r²SCAN relaxation, 128 runs (166 atoms): 122 to 1,188 s each on 16 vCPUs (AMD EPYC, Intel Xeon).", "HSE06 single point, 4 runs (166 atoms): 581 to 1,053 s each on 16 vCPUs (AMD EPYC)."]}